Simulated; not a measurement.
{"formula": "H5As3O10", "space_group": "P-1", "property": "Raman spectrum", "method": {"name": "harmonic modes at Γ, from force constants by displacements in r²SCAN+rVV10, and Born charges and Raman tensors by perturbation theory in r²SCAN, with Placzek's formula for a powder's areas at 532 nm and 300 K, off resonance", "program": "The DFT code, with our own scripts for the modes, their symmetries and their areas", "known_error": "In our tests on 40 insulators, half of 110 measured Raman lines were met within 1.4%, and nine in ten within 7%; none of those crystals had an imaginary mode at Γ."}, "notes": ["Strongest means of largest area. Widths aren't calculated, and a narrow line may stand taller.", "Only a few kinds of bond are examined in naming a mode's motion, so it may also stretch others.", "The remaining notes are on the crystal's structure and ground state.", "The gap in r²SCAN+rVV10 is typically 20 to 30% too narrow, by our tests."], "caution": "Some of these results are doubtful; see the notes after them.", "values": {"lines_allowed_by_symmetry": 24, "strongest_line_cm-1": null, "strongest_line_percent_of_area": null, "strongest_line_efficiency_1e-9_per_cm_per_sr": null, "total_efficiency_1e-9_per_cm_per_sr": null, "lines": [{"frequency_cm-1": 112, "symmetry": "Ag", "area_percent_of_strongest": null, "kinetic_energy_and_motion": "O 65%, As 35%"}, {"frequency_cm-1": 119, "symmetry": "Ag", "area_percent_of_strongest": null, "kinetic_energy_and_motion": "O 68%, As 30%"}, {"frequency_cm-1": 158, "symmetry": "Ag", "area_percent_of_strongest": null, "kinetic_energy_and_motion": "O 60%, As 39%"}, {"frequency_cm-1": 195, "symmetry": "Ag", "area_percent_of_strongest": null, "kinetic_energy_and_motion": "O 76%, As 21%"}, {"frequency_cm-1": 215, "symmetry": "Ag", "area_percent_of_strongest": null, "kinetic_energy_and_motion": "O 63%, As 34%"}, {"frequency_cm-1": 248, "symmetry": "Ag", "area_percent_of_strongest": null, "kinetic_energy_and_motion": "O 92%"}, {"frequency_cm-1": 278, "symmetry": "Ag", "area_percent_of_strongest": null, "kinetic_energy_and_motion": "O 65%, As 28%"}, {"frequency_cm-1": 303, "symmetry": "Ag", "area_percent_of_strongest": null, "kinetic_energy_and_motion": "O 88%"}, {"frequency_cm-1": 339, "symmetry": "Ag", "area_percent_of_strongest": null, "kinetic_energy_and_motion": "O 65%, As 35%"}, {"frequency_cm-1": 400, "symmetry": "Ag", "area_percent_of_strongest": null, "kinetic_energy_and_motion": "O 97%"}, {"frequency_cm-1": 497, "symmetry": "Ag", "area_percent_of_strongest": null, "kinetic_energy_and_motion": "O 95%"}, {"frequency_cm-1": 519, "symmetry": "Ag", "area_percent_of_strongest": null, "kinetic_energy_and_motion": "O 89%"}, {"frequency_cm-1": 607, "symmetry": "Ag", "area_percent_of_strongest": null, "kinetic_energy_and_motion": "O 77%, H 19%"}, {"frequency_cm-1": 645, "symmetry": "Ag", "area_percent_of_strongest": null, "kinetic_energy_and_motion": "O 75%, H 24%"}, {"frequency_cm-1": 667, "symmetry": "Ag", "area_percent_of_strongest": null, "kinetic_energy_and_motion": "H 60%, O 39%"}, {"frequency_cm-1": 719, "symmetry": "Ag", "area_percent_of_strongest": null, "kinetic_energy_and_motion": "H 83%, O 16%"}, {"frequency_cm-1": 774, "symmetry": "Ag", "area_percent_of_strongest": null, "kinetic_energy_and_motion": "O 81%, As 16%"}, {"frequency_cm-1": 800, "symmetry": "Ag", "area_percent_of_strongest": null, "kinetic_energy_and_motion": "O 81%, As 15%"}, {"frequency_cm-1": 872, "symmetry": "Ag", "area_percent_of_strongest": null, "kinetic_energy_and_motion": "O 96%"}, {"frequency_cm-1": 901, "symmetry": "Ag", "area_percent_of_strongest": null, "kinetic_energy_and_motion": "O 84%"}, {"frequency_cm-1": 1120, "symmetry": "Ag", "area_percent_of_strongest": null, "kinetic_energy_and_motion": "H 91%"}, {"frequency_cm-1": 1266, "symmetry": "Ag", "area_percent_of_strongest": null, "kinetic_energy_and_motion": "H 92%"}, {"frequency_cm-1": 3086, "symmetry": "Ag", "area_percent_of_strongest": null, "kinetic_energy_and_motion": "H 94%; stretches O–H"}, {"frequency_cm-1": 3482, "symmetry": "Ag", "area_percent_of_strongest": null, "kinetic_energy_and_motion": "H 94%; stretches O–H"}], "optical_modes_by_where_symmetry_allows_them": {"Raman": "24Ag", "infrared": "27Au"}, "mean_electronic_permittivity": 2.92}, "structure": {"cell": {"a": 4.666, "b": 5.645, "c": 7.128, "alpha": 100.49, "beta": 98.03, "gamma": 100.67}, "sites": [["H", "1a", 0, 0, 0], ["H", "2i", 0.2205, 0.6654, 0.8937], ["H", "2i", 0.439, 0.3009, 0.3293], ["As", "1f", 0.5, 0, 0.5], ["As", "2i", 0.1079, 0.2591, 0.7727], ["O", "2i", 0.0004, 0.794, 0.021], ["O", "2i", 0.1817, 0.735, 0.3979], ["O", "2i", 0.3228, 0.5515, 0.8169], ["O", "2i", 0.3341, 0.0633, 0.7229], ["O", "2i", 0.3096, 0.1986, 0.3945]], "relaxed_in": "r²SCAN+rVV10", "starting_structure": "a calculated one from the Materials Project"}, "ground_state": {"method": "r²SCAN+rVV10", "program": "dft", "energy_above_hull_meV_per_atom": 0, "magnetic_order": "none"}, "notes_on_the_results": {"notes": ["By the unsettled areas, the line of largest area, at 3086 cm⁻¹ and of symmetry Ag, has an efficiency of 86.8 × 10⁻⁹ per cm and steradian, and 12% of the area of all the lines. Together, they have 711 × 10⁻⁹ per cm and steradian.", "The line at 645 cm⁻¹ is 92% as strong as the strongest, so a small error could make them change places.", "No strongest line or area counts as a value, since the structure is unstable as calculated.", "In the vibration at 3086 cm⁻¹, with the largest move of an atom taken as 0.1 Å, the first-order changes of length include +0.01 to +0.11 Å for O–H (0.98 to 1.00 Å long).", "For the three strongest lines by the unsettled areas, the sites with at least 15% of the kinetic energy are: H2 (93%) in the Ag line at 3086 cm⁻¹; O5 (60%) and H3 (23%) in the Ag line at 645 cm⁻¹; O3 (77%) and As2 (16%) in the Ag line at 774 cm⁻¹. An element's sites are numbered in the structure's order.", "An imaginary frequency means that in r²SCAN+rVV10 the crystal would distort along that vibration. Moving the atoms along the vibration at 486i cm⁻¹ would lower the space group to P1.", "An imaginary mode, Au at 486i cm⁻¹, isn't Raman-active, and so isn't among the lines.", "Its harmonic spectrum, by frozen waves, has a mode of 485i cm⁻¹ at Γ, so the crystal may distort at 0 K, and all of this is for the undistorted structure."]}, "run_times": {"this_property": ["r²SCAN+rVV10 finite-difference Γ-point phonons with their ground state (18 atoms, 60 k-points): 2.3 min on 16 vCPUs (AMD EPYC).", "r²SCAN DFPT permittivity and Born charges with their ground state (18 atoms, 60 k-points, further k-points of its own for the field's response): 12 s on 16 vCPUs (AMD EPYC).", "r²SCAN DFPT Raman tensors and χ⁽²⁾ with their ground state (18 atoms, 36 k-points, 60-point k-mesh for the density and further k-points of its own for the field's response): 92 s on 16 vCPUs (Intel Xeon).", "Together these used 64 vCPU-minutes."]}}